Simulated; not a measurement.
{"formula": "ZrGeO4", "space_group": "I4_1/a", "property": "point defect", "of": {"defect": "Al on Zr's site"}, "method": {"name": "DD-RSH-CAM supercell at one k-point, with the atoms held where r²SCAN left them after a search in PBEsol, and corrected for its size", "program": "VASP 6.6.1, with our DFT code for the band gap and the permittivities, and pydefect 0.10.1 for the correction", "known_error": "Four deep acceptors' levels were 0.4 to 1.2 eV deeper than measured."}, "notes": ["Charges from +3 to −1 were calculated, in a supercell of 96 atoms whose images lie 9.7 Å apart. There, at one mean-value k-point, away from Γ, VASP relaxed 15 defect structures with PBEsol, and then, with r²SCAN, the best at each charge that the defect held. A relaxation stops, often at its first step in the second functional, once it is predicted to gain under 4 meV more in the first or 8 meV in the second, and that gain is counted. One that runs out of steps may have up to 50 meV left. The size correction (after Kumagai and Oba) uses a static permittivity of 14.5 to 18.4 by axis.", "VASP then ran DD-RSH-CAM on six of the defect's structures and on the perfect cell, with the atoms held. Those are the states that were stable in r²SCAN or might become so, and the hybrid hasn't tested any other charge. The valence-band top is the perfect cell's highest level, moved by r²SCAN's step from its k-point to the true top, and the gap of 7.0 eV is DD-RSH-CAM's by our DFT code. DD-RSH-CAM's share of exact exchange falls from 100% at short range to 22% at long range, which is the inverse of the crystal's electronic permittivity, and is half way between at 0.3 Å. Where a band edge is made of d levels whose shell isn't full, DD-RSH-CAM's gap can be far too wide: by 1 to 3 eV in the monoxides from MnO to NiO (Liu et al., 2020, J. Phys.: Condens. Matter 32, 015502). In our tests it is 0.7 eV too wide in TiO₂, whose shell is empty, and in LiCoO₂, whose cobalt has no moment, it is 6.5 eV where HSE06 gives 4.2.", "This Al has no valence electron left to give once the defect's charge is −1, so at +3 the further holes are on the host's atoms, some of which may have formed a new bond. Only the nearest neighbours are listed, so longer bonds may be left out.", "The remaining notes are on the crystal's structure and ground state.", "The gap in r²SCAN is typically 20 to 30% too narrow, by our tests."], "caution": "Some of these results are doubtful; see the notes after them.", "structure": {"origin_choice": 2, "cell": {"a": 4.872, "c": 10.595}, "sites": [["Zr", "4a", 0, 0.25, 0.125], ["Ge", "4b", 0, 0.25, 0.625], ["O", "16f", 0.172, 0.0166, 0.2935]], "relaxed_in": "r²SCAN", "starting_structure": "a measured one from the Crystallography Open Database"}, "values": {"host_band_gap_eV": 6.97, "stable_charges": [3, -1], "transition_levels": [{"charges": "+3/-1", "above_valence_band_eV": 2.15, "below_conduction_band_eV": 4.82}]}, "ground_state": {"method": "r²SCAN", "program": "our DFT code", "energy_above_hull_meV_per_atom": 0, "magnetic_order": "none"}, "notes_on_the_results": {"notes": ["As the Fermi level rises through the gap, the defect's charge goes from +3 to −1. (+3/−1) lies 2.15 eV above the valence-band top and 4.82 eV below the conduction-band bottom. It takes more than one electron at once (negative U), and there the charge +2 lies 0.32 eV higher, +1 lies 0.15 eV higher and 0 lies 0.31 eV higher.", "Counting from the valence-band top, the study from r²SCAN's energies, in HSE06's gap of 5.8 eV, has (+3/−1) at 1.16 eV. That puts (+3/−1) 4.61 eV below HSE06's conduction-band bottom.", "At a charge of −1, it has 6 O at 1.94 to 2.07 Å, where Zr had 8 O at 2.14 to 2.28 Å (of which 2 O are now 2.62 Å away), and lies 0.3 Å off the site. At a charge of +3, it has 6 O at 1.82 to 2.00 Å, where Zr had 8 O at 2.14 to 2.28 Å (of which 2 O are now 2.77 Å away), and lies 0.6 Å off the site, and one O atom has moved 1.3 Å off its site.", "At a charge of +2, DD-RSH-CAM leaves a force of 2.0 eV/Å, net of any in the perfect cell, on an atom of a localised state that misses being stable by 0.32 eV, so that state might gain up to some tenths of an eV by relaxing."]}, "run_times": {"this_property": ["Our DFT code, r²SCAN DFPT permittivity and Born charges with their ground state (12 atoms, 75 k-points, further k-points of its own for the field's response): 6 s on 16 vCPUs (AMD EPYC).", "Our DFT code, RPA@r²SCAN dielectric matrix at one q-point with its ground state (12 atoms, 9 k-points, 1,129 empty bands, 150 eV screening cutoff): 11 s on 16 vCPUs (AMD EPYC).", "Our DFT code, DD-RSH-CAM single point (12 atoms, 4×4×4 k-mesh): 18 s on 16 vCPUs (AMD EPYC).", "Our DFT code, DD-RSH-CAM's screened stand-in single point with band energies (12 atoms, 4×4×4 k-mesh, bands at 4 k-points): 37 s on 16 vCPUs (AMD EPYC).", "Our DFT code, r²SCAN single point (12 atoms, 75 k-points): 4 s on 4 vCPUs (Intel Xeon).", "Our DFT code, HSE06 single point with band energies (12 atoms, 4×4×4 k-mesh, bands at 4 k-points): 38 s on 16 vCPUs (AMD EPYC).", "Our DFT code, r²SCAN single point with band energies (12 atoms, 147 k-points, bands at 4 k-points): 8 s on 4 vCPUs (AMD EPYC).", "Our DFT code, r²SCAN DFPT Γ-point phonons, permittivity and Born charges with their ground state (12 atoms, 75 k-points, further k-points of its own for the field's response): 14 s on 16 vCPUs (AMD EPYC).", "pydefect, finite-size charge corrections, 30 runs: 2 to 5 s each on 4 vCPUs, summing to 74 s.", "Its runs, timed or not, include those on the perfect crystal, and the semilocal search for the defect's structures."]}}